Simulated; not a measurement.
{"formula": "AgInTeS", "space_group": "Cc", "property": "point defect", "of": {"defect": "N on S's site"}, "method": {"name": "HSE06 supercell at one k-point, with the atoms held where r²SCAN+rVV10 left them after a search in PBEsol, and corrected for its size", "program": "VASP 6.6.1, with our DFT code for the band gap and the permittivities, and pydefect 0.10.1 for the correction"}, "notes": ["Charges from +1 to −1 were calculated, in a supercell of 48 atoms whose images lie 11.4 Å apart. There, at one mean-value k-point, away from Γ, VASP relaxed eight defect structures with PBEsol, and then, with r²SCAN+rVV10, the best at each charge that the defect held. A relaxation stops, often at its first step in the second functional, once it is predicted to gain under 4 meV more in the first or 8 meV in the second, and that gain is counted. One that runs out of steps may have up to 50 meV left. The size correction (after Kumagai and Oba) uses a static permittivity of 10.8 to 12.1 by axis.", "Only the nearest neighbours are listed, so longer bonds may be left out.", "The remaining notes are on the crystal's structure and ground state.", "r²SCAN+rVV10 puts Cu's and Ag's filled d levels too high, so such a compound's gap is typically 0.6 to 1.1 eV too narrow, and can close."], "caution": "Some of these results are doubtful; see the notes after them.", "values": {"host_band_gap_eV": 1.15, "stable_charges": [0, -1], "transition_levels": [{"charges": "0/-1", "above_valence_band_eV": null, "below_conduction_band_eV": null}]}, "structure": {"cell": {"a": 8.691, "b": 8.729, "c": 7.32, "beta": 124.99}, "sites": [["Ag", "4a", 0, 0.1568, 0], ["In", "4a", 0.0345, 0.3861, 0.5001], ["Te", "4a", 0.1433, 0.1172, 0.7469], ["S", "4a", 0.1464, 0.3856, 0.2531]], "relaxed_in": "r²SCAN+rVV10", "starting_structure": "a calculated one from the Open Quantum Materials Database"}, "ground_state": {"method": "r²SCAN+rVV10", "program": "our DFT code", "energy_above_hull_meV_per_atom": 34, "magnetic_order": "none"}, "repeats": [{"of": "the study of a defect in HSE06", "report": ["Where the record gives no value, any figure that this repeat has for it isn't a value either.", "Our DFT code repeated one HSE06 run for each charge that counts, on the structure that was picked from VASP's runs, with its own PAW files. Counting from the valence-band top, it has (0/−1) at 0.13 eV (0.15 eV). VASP's values are in brackets. The gap, the step from the supercell's k-point to the true valence-band top and the permittivity weren't repeated. Our DFT code's orbitals weren't examined, so VASP's runs decide which states count.", "VASP finds no donor level, and the states that our DFT code repeated give none."], "run_times": {"this_calculation": ["Our DFT code, HSE06 single point, 4 runs (48 atoms, 1 k-point): from 91 s to 5.5 min (spin-polarised) on 16 vCPUs (Intel Xeon), summing to 10 min.", "pydefect, finite-size charge corrections, 2 runs: 2 s each on 4 vCPUs (AMD EPYC).", "Our DFT code, r²SCAN+rVV10 single point with band energies (8 atoms, 80 k-points, bands at 26 k-points): 20 s on 4 vCPUs (Intel Xeon).", "Together these used 2.7 vCPU-hours."]}}], "notes_on_the_results": {"notes": ["VASP then ran HSE06 on three of the defect's structures and on the perfect cell, with the atoms held. Those are the states that were stable in r²SCAN or might become so, and the hybrid hasn't tested any other charge. The valence-band top is the perfect cell's highest level, moved by r²SCAN's step from its k-point to the true top, and the gap of 1.2 eV is HSE06's by our DFT code. These values leave out spin–orbit coupling, which narrows the ground state's gap by 0.05 eV.", "A carrier that is widely spread in r²SCAN isn't shown to be localised in the hybrid. In so small a cell its exchange with itself and the size correction then make its level too deep, so that isn't settled. In our tests such acceptors came out 0.15 to 0.35 eV deeper than measured.", "As the Fermi level rises through the gap, the defect's charge goes from 0 to −1. (0/−1) isn't settled, and came out 0.15 eV above the valence-band top and 1.00 eV below the conduction-band bottom. No positive state was found to be stable in the gap (though the crossing (+1/0) lies only 0.29 eV inside the valence band).", "Counting from the valence-band top, the study from r²SCAN+rVV10's energies, in the same gap, has (0/−1) shallow, about 0.04 eV from the valence-band top by a hydrogen-like model.", "At a charge of −1, it has 2 In at 2.09 Å and 2 Ag at 2.21 Å, where S had 2 In at 2.50 Å and 2 Ag at 2.52 to 2.55 Å. At a charge of 0, with one unpaired electron and 35% of the atoms' spin on one N, it has 2 In at 2.11 Å and 2 Ag at 2.21 Å, where S had 2 In at 2.50 Å and 2 Ag at 2.52 to 2.55 Å."], "on_the_method": {"known_error": "Only two deep acceptors' levels were checked, which were 0.06 and 0.13 eV deeper than measured."}}, "run_times": {"this_property": ["Our DFT code, r²SCAN single point, 2 runs (8 atoms): 7 s (45 k-points) and 15 s (180 k-points) on 4 vCPUs (AMD EPYC).", "Our DFT code, r²SCAN single point with band energies (8 atoms, 5×5×5 k-mesh, bands at 171 k-points): 21 s on 16 vCPUs (AMD EPYC).", "Our DFT code, r²SCAN single point with band energies (8 atoms, 5×5×5 k-mesh, bands at 5 k-points): 23 s on 4 vCPUs (AMD EPYC).", "Our DFT code, HSE06 single point with band energies (8 atoms, 75 k-points, bands at 1 k-point): 2.2 min on 16 vCPUs (AMD EPYC).", "Our DFT code, HSE06 single point (8 atoms, 75 k-points): 1.8 min on 16 vCPUs (AMD EPYC).", "Our DFT code, r²SCAN single point with band energies (8 atoms, 80 k-points, bands at 4 k-points): 12 s on 4 vCPUs (AMD EPYC).", "Our DFT code, r²SCAN DFPT Γ-point phonons, permittivity and Born charges with their ground state (8 atoms, 180 k-points, further k-points of its own for the field's response): 2.6 min on 16 vCPUs (AMD EPYC).", "pydefect, finite-size charge corrections, 10 runs: 2 s each on 4 vCPUs (Intel Xeon), summing to 20 s.", "Its runs, timed or not, include those on the perfect crystal, and the semilocal search for the defect's structures."]}}